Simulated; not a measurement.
{"formula": "Sr2Cu3Al6", "space_group": "P-62m", "property": "relaxed structure and formation energy", "method": {"name": "r²SCAN", "program": "dft", "known_error": "On alloys and other crystals with few anions or none in our tests, it missed measured formation enthalpies by 0.05 eV per atom and volumes by 1.5% on average. Its competing phases and elements may have used any of our builds. Put on one zero, their energies agreed within 0.13 meV per atom in nine of ten, but about one magnetic run in fifty ended in another state."}, "notes": ["A learned potential took the relaxation's first steps, and DFT finished it. No distortion of lower symmetry was looked for, except any that an order of spins or orbitals brings, so the crystal may be unstable against one.", "The hull is built from a list of measured and predicted phases of these elements, in the same method. Most of those were relaxed by a learned potential and then loosely by DFT, which in a few left the potential's cell as it was.", "In our tests the cohesive energies of 22 transition metals missed by 0.4 eV per atom on average, and a compound carries its elements' errors in proportion.", "The states at the Fermi level are averaged over about 0.1 eV.", "A label such as Al1 counts that element's sites, in the structure's order.", "The formation energy is relative to fcc Sr (ferromagnetic in r²SCAN, unlike the real metal; the moments lower that metal by about 8 meV per Sr atom), fcc Cu and fcc Al.", "Our list of phases has no other structure of this formula, so none was compared."], "structure": {"cell": {"a": 7.825, "c": 4.122}, "sites": [["Sr", "2c", "1/3", "2/3", 0], ["Cu", "3g", 0.3623, 0, 0.5], ["Al", "3f", 0.1952, 0, 0], ["Al", "3g", 0.7048, 0, 0.5]], "relaxed_in": "r²SCAN", "before_relaxation": {"source": "a calculated one from the Alexandria database", "space_group": "P-62m", "cell": {"a": 7.84, "c": 4.178}, "sites": [["Sr", "2c", "1/3", "2/3", 0], ["Cu", "3g", 0.3619, 0, 0.5], ["Al", "3f", 0.1964, 0, 0], ["Al", "3g", 0.7059, 0, 0.5]]}}, "values": {"formation_energy_eV_per_atom": -0.239, "energy_above_hull_meV_per_atom": 94, "cohesive_energy_eV_per_atom": 3.59, "band_gap_eV": 0.0, "states_at_fermi_level_per_eV_per_atom": 0.34, "unenhanced_sommerfeld_coefficient_mJ_per_K2_per_mol_of_atoms": 0.8, "density_g_per_cm3": 4.01, "volume_Å3_per_atom": 19.87, "magnetic_order": "none", "dimensions_of_bonding": 3, "is_polar": false, "nearest_neighbours_Å": {"Cu–Al": 2.44, "Sr–Cu": 3.24}, "neighbours": {"Sr": "6 Cu at 3.24 Å and 9 Al (3 at 3.29 and 6 at 3.45 Å)", "Cu": "5 Al (2 at 2.44, 2 at 2.61 and 1 at 2.68 Å) and 4 Sr at 3.24 Å", "Al1": "2 Cu at 2.44 Å, 6 Al (2 at 2.65 and 4 at 2.90 Å) and 2 Sr at 3.29 Å", "Al2": "3 Cu (2 at 2.61 and 1 at 2.68 Å), 4 Al at 2.90 Å and 4 Sr at 3.45 Å"}, "lowest_mixture_of_other_formulas": [{"formula": "SrCu2Al3", "space_group": "Cmcm", "share_of_atoms": 0.682, "formation_energy_eV_per_atom": -0.341, "structure_is_from": "OQMD"}, {"formula": "SrCu2Al5", "space_group": "Immm", "share_of_atoms": 0.182, "formation_energy_eV_per_atom": -0.324, "structure_is_from": "Alexandria"}, {"formula": "SrAl2", "space_group": "Imma", "share_of_atoms": 0.136, "formation_energy_eV_per_atom": -0.3, "structure_is_from": "the Materials Project"}], "energy_above_that_mixture_meV_per_atom": 94}, "notes_on_the_results": {"notes": ["No moments survive from a start with parallel spins."]}, "run_times": {"relaxation_and_ground_state": ["The learned potential PET-MAD, first guess at the structure, which DFT may not use (11 atoms): 19 s on 4 vCPUs (AMD EPYC).", "r²SCAN single point, 4 runs (11 atoms): from 13 s (225 k-points, light settings) to 33 s (588 k-points) on 4 vCPUs (Intel Xeon), summing to 92 s.", "r²SCAN relaxation, 2 runs (11 atoms): 13 s (225 k-points, 5 steps) and 19 s (588 k-points, 6 steps) on 16 vCPUs (Intel Xeon).", "r²SCAN single point with band energies (11 atoms, 250 k-points, bands at 120 k-points): 8 s on 16 vCPUs (Intel Xeon).", "Together these used 18 vCPU-minutes."]}}